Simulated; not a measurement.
{"formula": "Sc4AsPSe2", "space_group": "P2/m", "property": "Bader charges", "method": {"name": "r²SCAN, with Bader's analysis of the density", "program": "our DFT code", "known_error": "In our tests on over 100 crystals, our DFT code's and VASP's mean charges of an element differed by 0.01 e in the median, and by about 0.3 e at most, in perchlorates, where our DFT code's match a calculation with all the electrons."}, "notes": ["A Bader charge is not an oxidation state: in a salt it's usually smaller, and in an alloy it also counts how the atoms share the space.", "Our own script averages the atoms' charges, and gives any maximum of the density on a bond between two like atoms of a non-metal or metalloid to those atoms.", "Electrons between the atoms, as in an electride, count as an atom's unless the density has a maximum there."], "values": {"mean_charges_e": {"Sc": 1.66, "As": -1.81, "P": -1.94, "Se": -1.43}, "mean_basin_volumes_Å3": {"Sc": 11.1, "As": 29.2, "P": 27.9, "Se": 29.5}}, "structure": {"cell": {"a": 6.629, "b": 3.824, "c": 6.706, "beta": 109.19}, "sites": [["Sc", "2m", 0.2633, 0, 0.7718], ["Sc", "2n", 0.2502, 0.5, 0.2318], ["As", "1a", 0, 0, 0], ["P", "1e", 0.5, 0.5, 0], ["Se", "1f", 0, 0.5, 0.5], ["Se", "1g", 0.5, 0, 0.5]], "relaxed_in": "r²SCAN", "starting_structure": "a calculated one from the Alexandria database"}, "ground_state": {"method": "r²SCAN", "program": "our DFT code", "energy_above_hull_meV_per_atom": 11, "magnetic_order": "none"}, "run_times": {"this_property": ["Our DFT code, r²SCAN single point with Bader charges (8 atoms, 560 k-points): 14 s on 16 vCPUs (AMD EPYC)."]}}